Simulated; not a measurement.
{"formula": "WAl5", "space_group": "R-3c", "property": "plasma frequency and Fermi velocity", "method": {"name": "r²SCAN", "program": "The DFT code and BoltzTraP2 26.3.1", "known_error": "In our tests on 28 metals, its plasma frequencies missed the measured ones by 13% in the median and were mostly too high, most of all in the magnets Fe and FeSn, at 1.7 and 2.6 times the measured."}, "notes": ["BoltzTraP2 interpolated the bands from 396 irreducible k-points. The sums over the Fermi surface are at 300 K, without spin–orbit coupling. The plasma frequency is Drude's, unscreened. All electrons are taken to have one mean free path λ, which isn't calculated. Correlations that make electrons heavier are left out."], "structure": {"cell": {"a": 4.895, "c": 26.243}, "sites": [["W", "6b", 0, 0, 0], ["Al", "12c", 0, 0, 0.1688], ["Al", "18e", 0.3427, 0, 0.25]], "relaxed_in": "r²SCAN", "starting_structure": "a calculated one from the Alexandria database"}, "values": {"plasma_frequency_eV": 3.96, "rms_fermi_velocity_1e5_m_per_s": 6.14, "resistivity_times_mean_free_path_1e-16_ohm_m2": 21.5, "lowest_plasma_frequency_eV": 3.92, "highest_plasma_frequency_eV": 3.98, "resistivity_times_mean_free_path_along_best_axis_1e-16_ohm_m2": 21.0, "resistivity_times_mean_free_path_along_worst_axis_1e-16_ohm_m2": 22.6}, "ground_state": {"method": "r²SCAN", "program": "dft", "energy_above_hull_meV_per_atom": 13, "magnetic_order": "none"}, "notes_on_the_results": {"notes": ["The plasma frequency is 3.98 eV in the ab plane and 3.92 along c, with a root mean square of 3.96. On their own k-mesh, these sums have 0.24 states per eV and atom at the Fermi level.", "The resistivity times λ is 21.0 × 10⁻¹⁶ Ω m² in the ab plane and 22.6 along c, with a harmonic mean of 21.5.", "The remaining notes are on the crystal's structure and ground state.", "The crystal lies 13 meV per atom above another structure of this formula, one from the Materials Project in space group P6_322."]}, "run_times": {"this_property": ["r²SCAN single point with band energies (12 atoms, 256 k-points, bands at 58 k-points): 15 s on 4 vCPUs (Intel Xeon).", "r²SCAN single point with band energies, 4 runs (12 atoms, 256 k-points): from 8 s (bands at 132 k-points) to 12 s (bands at 396 k-points) on 16 vCPUs (Intel Xeon), summing to 38 s.", "BoltzTraP2, band interpolation and Boltzmann transport, 3 runs (12 atoms): from 7 s (6 bands, 58 irreducible k-points) to 11 s (7 bands, 396 irreducible k-points) on 4 vCPUs (Intel Xeon), summing to 26 s.", "Together these used 13 vCPU-minutes."]}}